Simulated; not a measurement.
{"formula": "C12H12BN8O4PbRe", "space_group": "P-1", "property": "electric field gradients and quadrupole couplings", "method": {"name": "r²SCAN+rVV10", "program": "dft", "known_error": "In our tests on 74 crystals, 83 quadrupole couplings of various elements lay typically 10% from the measured ones, and within 25% four times in five, though small ones can be far off."}, "notes": ["The gradients are for atoms at rest. Vzz is the tensor's principal value of largest size. A coupling is the size of eQVzz/h, for the isotope's tabulated quadrupole moment Q (Stone, IAEA, INDC(NDS)-0833, 2021). A site's number counts its element's sites in the structure's order. The gradients are calculated with harder PAW data than usual, which can change the gradients at elements other than Re by about a tenth.", "Spin–orbit coupling is left out, which can move the gradients at and beside Pb and Re. In our tests it moved some heavy elements' by next to nothing, and Bi's in Bi₂Se₃ by over half.", "Our tests had no ²H, and no ¹⁴N in a molecule. Where water or a CH₃, NH₃ or NH₄ group turns, a measured coupling is an average, and can be far smaller.", "The remaining notes are on the crystal's structure and ground state.", "The gap in r²SCAN+rVV10 is typically 20 to 30% too narrow, by our tests."], "caution": "Some of these results are doubtful; see the notes after them.", "structure": {"cell": {"a": 8.488, "b": 10.141, "c": 10.98, "alpha": 74.12, "beta": 78.43, "gamma": 70.21}, "sites": [["Pb", "2i", 0.092, 0.3564, 0.1509], ["Re", "2i", 0.4605, 0.4413, 0.8539], ["B", "2i", 0.2769, 0.0815, 0.6928], ["C", "2i", 0.0047, 0.7759, 0.1969], ["C", "2i", 0.0562, 0.7285, 0.0862], ["C", "2i", 0.1133, 0.8951, 0.7698], ["C", "2i", 0.1617, 0.1978, 0.4736], ["C", "2i", 0.2066, 0.7675, 0.6274], ["C", "2i", 0.2103, 0.1593, 0.9105], ["C", "2i", 0.2111, 0.4013, 0.4239], ["C", "2i", 0.2778, 0.3273, 0.5351], ["C", "2i", 0.2877, 0.8699, 0.5963], ["C", "2i", 0.2984, 0.9909, 0.2203], ["C", "2i", 0.4371, 0.8964, 0.2734], ["C", "2i", 0.4577, 0.1145, 0.2278], ["O", "2i", 0.2463, 0.4986, 0.9088], ["O", "2i", 0.4317, 0.4457, 0.1335], ["O", "2i", 0.4805, 0.4385, 0.6949], ["O", "2i", 0.4484, 0.7314, 0.0657], ["N", "2i", 0.0802, 0.2308, 0.9803], ["N", "2i", 0.0964, 0.7852, 0.7364], ["N", "2i", 0.1377, 0.3196, 0.3863], ["N", "2i", 0.1656, 0.152, 0.8015], ["N", "2i", 0.2254, 0.9523, 0.6866], ["N", "2i", 0.2476, 0.1955, 0.5664], ["N", "2i", 0.312, 0.1275, 0.1926], ["N", "2i", 0.4612, 0.0244, 0.7215], ["H", "2i", 0.0494, 0.9334, 0.8542], ["H", "2i", 0.0726, 0.7651, 0.2741], ["H", "2i", 0.1201, 0.1091, 0.4717], ["H", "2i", 0.1802, 0.6696, 0.0495], ["H", "2i", 0.1942, 0.9682, 0.1978], ["H", "2i", 0.2132, 0.5065, 0.3687], ["H", "2i", 0.2212, 0.6828, 0.5806], ["H", "2i", 0.3374, 0.1135, 0.9356], ["H", "2i", 0.3405, 0.3591, 0.5933], ["H", "2i", 0.383, 0.8909, 0.5192], ["H", "2i", 0.4713, 0.7812, 0.3047], ["H", "2i", 0.5055, 0.2035, 0.2169]], "relaxed_in": "r²SCAN+rVV10", "starting_structure": "a measured one from the Crystallography Open Database"}, "values": {"sites": {"Pb": {"Vzz_1e21_V_per_m2": -26.9, "asymmetry": 0.37}, "Re": {"Vzz_1e21_V_per_m2": 9.77, "asymmetry": 0.86, "Vzz_axis": "towards a neighbouring O", "isotope": "187Re", "quadrupole_coupling_size_MHz": 459, "highest_NQR_line_MHz": 124}, "B": {"Vzz_1e21_V_per_m2": -0.153, "asymmetry": 0.58, "isotope": "11B", "quadrupole_coupling_size_MHz": 0.15, "highest_NQR_line_MHz": 0.079}, "C1": {"Vzz_1e21_V_per_m2": -2.59, "asymmetry": 0.16}, "C2": {"Vzz_1e21_V_per_m2": -2.73, "asymmetry": 0.54}, "C3": {"Vzz_1e21_V_per_m2": -2.5, "asymmetry": 0.5}, "C4": {"Vzz_1e21_V_per_m2": -2.4, "asymmetry": 0.37}, "C5": {"Vzz_1e21_V_per_m2": -2.61, "asymmetry": 0.39}, "C6": {"Vzz_1e21_V_per_m2": -2.63, "asymmetry": 0.48}, "C7": {"Vzz_1e21_V_per_m2": -2.48, "asymmetry": 0.56}, "C8": {"Vzz_1e21_V_per_m2": -2.94, "asymmetry": 0.13}, "C9": {"Vzz_1e21_V_per_m2": -2.79, "asymmetry": 0.14}, "C10": {"Vzz_1e21_V_per_m2": -2.57, "asymmetry": 0.37}, "C11": {"Vzz_1e21_V_per_m2": -3.01, "asymmetry": 0.05}, "C12": {"Vzz_1e21_V_per_m2": -2.8, "asymmetry": 0.49}, "O1": {"Vzz_1e21_V_per_m2": 3.31, "asymmetry": 0.01, "isotope": "17O", "quadrupole_coupling_size_MHz": 2.05, "highest_NQR_line_MHz": 0.615}, "O2": {"Vzz_1e21_V_per_m2": 2.69, "asymmetry": 0.24, "isotope": "17O", "quadrupole_coupling_size_MHz": 1.66, "highest_NQR_line_MHz": 0.493}, "O3": {"Vzz_1e21_V_per_m2": 2.48, "asymmetry": 0.37, "isotope": "17O", "quadrupole_coupling_size_MHz": 1.54, "highest_NQR_line_MHz": 0.449}, "O4": {"Vzz_1e21_V_per_m2": 2.11, "asymmetry": 0.3, "isotope": "17O", "quadrupole_coupling_size_MHz": 1.3, "highest_NQR_line_MHz": 0.384}, "N1": {"Vzz_1e21_V_per_m2": -5.95, "asymmetry": 0.25, "isotope": "14N", "quadrupole_coupling_size_MHz": 2.94, "highest_NQR_line_MHz": 2.39}, "N2": {"Vzz_1e21_V_per_m2": -5.06, "asymmetry": 0.43, "isotope": "14N", "quadrupole_coupling_size_MHz": 2.5, "highest_NQR_line_MHz": 2.15}, "N3": {"Vzz_1e21_V_per_m2": -6.08, "asymmetry": 0.2, "isotope": "14N", "quadrupole_coupling_size_MHz": 3.0, "highest_NQR_line_MHz": 2.4}, "N4": {"Vzz_1e21_V_per_m2": 3.29, "asymmetry": 0.53, "isotope": "14N", "quadrupole_coupling_size_MHz": 1.62, "highest_NQR_line_MHz": 1.43}, "N5": {"Vzz_1e21_V_per_m2": 3.3, "asymmetry": 0.58, "isotope": "14N", "quadrupole_coupling_size_MHz": 1.63, "highest_NQR_line_MHz": 1.46}, "N6": {"Vzz_1e21_V_per_m2": 3.22, "asymmetry": 0.63, "isotope": "14N", "quadrupole_coupling_size_MHz": 1.59, "highest_NQR_line_MHz": 1.44}, "N7": {"Vzz_1e21_V_per_m2": -4.84, "asymmetry": 0.45, "isotope": "14N", "quadrupole_coupling_size_MHz": 2.39, "highest_NQR_line_MHz": 2.07}, "N8": {"Vzz_1e21_V_per_m2": 3.29, "asymmetry": 0.59, "isotope": "14N", "quadrupole_coupling_size_MHz": 1.63, "highest_NQR_line_MHz": 1.46}, "H1": {"Vzz_1e21_V_per_m2": 2.83, "asymmetry": 0.08, "isotope": "2H", "quadrupole_coupling_size_MHz": 0.195, "highest_NQR_line_MHz": 0.151}, "H2": {"Vzz_1e21_V_per_m2": 2.88, "asymmetry": 0.1, "isotope": "2H", "quadrupole_coupling_size_MHz": 0.199, "highest_NQR_line_MHz": 0.154}, "H3": {"Vzz_1e21_V_per_m2": 2.82, "asymmetry": 0.11, "isotope": "2H", "quadrupole_coupling_size_MHz": 0.195, "highest_NQR_line_MHz": 0.152}, "H4": {"Vzz_1e21_V_per_m2": 2.8, "asymmetry": 0.09, "isotope": "2H", "quadrupole_coupling_size_MHz": 0.193, "highest_NQR_line_MHz": 0.149}, "H5": {"Vzz_1e21_V_per_m2": 2.96, "asymmetry": 0.1, "isotope": "2H", "quadrupole_coupling_size_MHz": 0.204, "highest_NQR_line_MHz": 0.158}, "H6": {"Vzz_1e21_V_per_m2": 2.92, "asymmetry": 0.09, "isotope": "2H", "quadrupole_coupling_size_MHz": 0.202, "highest_NQR_line_MHz": 0.156}, "H7": {"Vzz_1e21_V_per_m2": 2.86, "asymmetry": 0.09, "isotope": "2H", "quadrupole_coupling_size_MHz": 0.198, "highest_NQR_line_MHz": 0.153}, "H8": {"Vzz_1e21_V_per_m2": 2.77, "asymmetry": 0.11, "isotope": "2H", "quadrupole_coupling_size_MHz": 0.191, "highest_NQR_line_MHz": 0.149}, "H9": {"Vzz_1e21_V_per_m2": 2.76, "asymmetry": 0.11, "isotope": "2H", "quadrupole_coupling_size_MHz": 0.191, "highest_NQR_line_MHz": 0.148}, "H10": {"Vzz_1e21_V_per_m2": 2.87, "asymmetry": 0.1, "isotope": "2H", "quadrupole_coupling_size_MHz": 0.199, "highest_NQR_line_MHz": 0.154}, "H11": {"Vzz_1e21_V_per_m2": 2.74, "asymmetry": 0.11, "isotope": "2H", "quadrupole_coupling_size_MHz": 0.19, "highest_NQR_line_MHz": 0.147}, "H12": {"Vzz_1e21_V_per_m2": 2.73, "asymmetry": 0.11, "isotope": "2H", "quadrupole_coupling_size_MHz": 0.189, "highest_NQR_line_MHz": 0.146}}}, "ground_state": {"method": "r²SCAN+rVV10", "program": "dft", "energy_above_hull_meV_per_atom": 177, "magnetic_order": "none"}, "notes_on_the_results": {"notes": ["By Löwdin's projections, Re's d orbitals hold 4.62 electrons, and dxy + dx²−y² − (dxz + dyz)/2 − dz² is +0.01, with z along the axis of Vzz. These counts move charge from anions to cations, so they compare only between sites with like neighbours, and to about 0.03 electron. A positive imbalance makes Vzz more positive, but uneven p orbitals, which aren't counted, often outweigh it.", "Where the asymmetry is near 1, Vzz's sign and axis say little."]}, "run_times": {"this_property": ["r²SCAN+rVV10 single point with electric field gradients (78 atoms, 60 k-points, 800 eV cutoff): 3.2 min on 16 vCPUs (AMD EPYC).", "r²SCAN+rVV10 single point (78 atoms, 60 k-points): 92 s on 16 vCPUs (AMD EPYC).", "Together these used 75 vCPU-minutes."]}}